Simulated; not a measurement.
{"formula": "BaTiO3", "space_group": "Pm-3m", "property": "relaxed structure and ground state", "method": {"name": "PBE", "program": "dft", "in_general": "The crystal is relaxed with density functional theory in a plane-wave PAW code, using PBE, a GGA functional, with spin. DFT starts from a learned potential's guess (PET-MAD or PET-OMat) where that lies near the starting structure, and from the starting structure too where the guess goes far. A few collinear magnetic orders are tried wherever a moment survives, and the relaxation keeps the starting symmetry unless such an order lowers it. All this is at 0 K, for perfectly ordered crystals, without zero-point energy, spin–orbit coupling, a Hubbard U or long-range dispersion forces."}, "structure": {"cell": {"a": 4.019}, "sites": [["Ba", "1a", 0, 0, 0], ["Ti", "1b", 0.5, 0.5, 0.5], ["O", "3c", 0, 0.5, 0.5]], "relaxed_in": "PBE", "starting_structure": "a calculated one from the Materials Project", "before_relaxation": {"space_group": "Pm-3m", "cell": {"a": 3.993}, "sites": [["Ba", "1a", 0, 0, 0], ["Ti", "1b", 0.5, 0.5, 0.5], ["O", "3c", 0, 0.5, 0.5]]}}, "values": {"volume_Å3_per_atom": 12.99, "density_g_per_cm3": 5.96, "formation_energy_eV_per_atom": -3.09, "band_gap_eV": 1.78, "least_direct_gap_eV": 1.9, "magnetic_order": "none"}, "measured": ["Measured at 298 K, in space group P4mm: a = 3.990 Å and c = 4.023 Å (Aimi et al., Journal of the Ceramic Society of Japan, 2020; COD 1559964). The relaxed volume is 1.4% larger. The relaxed crystal is more symmetric than the measured one: its cell's shape differs by strains of up to 0.6%, and its atoms are displaced by up to 0.11 Å."], "notes_on_the_results": {"notes": ["Relaxed BaTiO₃: space group Pm-3m, 5 atoms in the primitive cell, 12.99 Å³ per atom, 5.96 g/cm³", "Neighbours: Ba has 12 O at 2.84 Å [BaO₁₂ cuboctahedron]. Ti has 6 O at 2.01 Å [TiO₆ octahedron]. O has 2 Ti at 2.01 Å (180° apart) and 4 Ba at 2.84 Å. The shortest Ba–Ti distance is 3.48 Å.", "Formation energy: −3.090 eV per atom, from bcc Ba (space group Im-3m), hcp Ti (space group P6_3/mmc) and O₂ molecules.", "Magnetism: no moments survive from a start with parallel spins.", "Band gap (PBE): 1.78 eV, indirect, from R to Γ. The least direct gap is 1.90 eV, at Γ."]}, "run_times": {"this_calculation": ["The learned potential PET-MAD, first guess at the structure, which DFT may not use (5 atoms): 10 s on 4 vCPUs (AMD EPYC).", "PBE single point, 2 runs (5 atoms): 1 s (128 k-points, spin-polarised) and 2 s (9×9×9 k-mesh) on 4 vCPUs (AMD EPYC).", "PBE relaxation (5 atoms, 128 k-points, 4 steps): 4 s on 4 vCPUs (AMD EPYC).", "PBE single point with band energies, 2 runs (5 atoms, 128 k-points): 1 s (bands at 45 k-points) and 1 s (bands at 4 k-points) on 4 vCPUs (AMD EPYC).", "Together these used 76 vCPU-seconds."]}}